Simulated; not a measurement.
{"material": "amorphous SiO₂/largely crystalline HfO₂ with an oxide layer of 75% Ba and 25% Ti", "family": "dipole layers between amorphous silica and largely crystalline hafnia", "design": {"dopant": "Ba", "codopant": "Ti", "share": 25}, "added_cations_1e14_per_cm2": {"Ba": 5.44, "Ti": 1.81}, "method": "Learned potentials made this structure. NEP89 quenched the two films, and PET-MAD relaxed them, and then, with every mass set to 25 u, melted the middle of the stack at 5000 K, held it at 3200 K for 4.5 ps, cooled it to 1400 K in 9 ps and then to 100 K, and relaxed it. r²SCAN at 500 eV (PAW, Γ point, dipole correction) then relaxed it for up to 12 steps, towards 0.12 eV/Å. Atoms tagged 0 stayed where the potentials put them, and those tagged 2 moved as one body. The undoped stacks' and crystalline oxides' values were calculated beforehand in the DFT code, with the same PAW files. A threshold shift is the vacuum step of a blank, which is the same stack with a layer of HfO₂, less this stack's.", "check_against_measurements": "This method missed its check: for six elements, differences between mean shifts were 0.32 V off, where 0.25 was allowed and predicting no change gives 0.44. That supports a large change's direction, and not its size. The other quantities are unchecked. No measured shift was compared for Ba. Measured with Ti alone, in other stacks: about +0.25 V for 1 nm of its oxide (Maeng et al., Applied Physics Letters 96, 082905, 2010).", "limits": "There is no silicon channel, gate metal or fixed charge, and the layer was put at the interface by hand. The potentials have no explicit long-range electrostatics. PET-MAD's energies favour large dipoles more than r²SCAN's do, so it probably exaggerates differences between layers. The slab's free faces can set its gap. The melt's height is fixed by an assumed volume for each oxide, which the added thickness mostly repeats.", "note": "This is one small glass. Its step scatters from glass to glass by 0.6 to 1.2 V, depending on the layer, so only the mean of many is a prediction. A state's shares are as the DFT code divides it among the atoms, and another division would give other shares.", "zero_of_the_shifts": "The blank only adds HfO₂ to HfO₂, which should shift nothing, yet its vacuum step lies 0.26 ± 0.05 V from that of the stack with no layer, for an unknown cause. So the zero of these shifts is unsure by about that much, and those from the blank were mostly more negative than the measured ones.", "threshold_shift_of_all_cells_V": {"mean": -1.033, "standard_error": 0.081, "cells": 127, "mean_from_the_stack_with_no_layer": -0.768}, "r2SCAN": {"vacuum_step_hafnia_less_silica_eV": -0.821, "slab_gap_eV": 3.915, "highest_filled_state_shares": {"O": 0.95, "Si": 0.01, "Hf": 0.0, "Ti": 0.01, "Ba": 0.02}, "lowest_empty_state_shares": {"O": 0.25, "Si": 0.01, "Hf": 0.04, "Ti": 0.68, "Ba": 0.02}, "threshold_shift_V": -1.103, "largest_force_left_eV_per_angstrom": 0.104, "dopants": {"Ba": {"effective_coordination_number": 5.26, "oxygen_bond_angstrom": 2.679, "share_of_its_oxygens_on_Si": 0.39, "share_of_its_oxygens_on_Hf": 0.48}, "Ti": {"effective_coordination_number": 4.22, "oxygen_bond_angstrom": 1.858, "share_of_its_oxygens_on_Si": 0.22, "share_of_its_oxygens_on_Hf": 0.44}}, "Si_O_Si_bridges": 45, "oxygens_on_one_Si": 6, "O_O_bonds": 0}, "structure_from_the_learned_potentials": {"cell_angstrom": [10.5, 10.5, 30.0], "elements": "O O O O O Si O Si O O O O Si O Si O Si O Si O O O O Si O Si Si Si O Si O O O Si O Si Si O Si Si O O Si O O Si O Si O O O O O O O Si Si O O O O Si O O O O O O Si O O Si O O O O Hf O Hf Hf Hf Hf O O O O O O O Hf O O O O O O Hf O Hf Hf O O O O O O Hf O O O O Hf O Hf O O O Hf O Hf O O O O Hf O O O O O Hf Hf Hf O O Hf Hf O O Hf O Hf Hf Hf O O O O O O Ti O Ba Ti Ba Ba Ba Ba O O Ba O", "tags": "111010001010100110011111111010010001111111010010001100111010000001000010112111222221212221211121221211112122112121212222221122122212111112112112111111111111111111", "positions_angstrom": [[3.865, 1.282, 13.462], [2.419, 7.548, 9.991], [4.853, 7.725, 10.843], [7.817, 4.798, 8.256], [0.187, 4.314, 12.386], [1.522, 1.25, 6.506], [5.402, 3.393, 7.999], [4.64, 0.647, 6.637], [8.204, 0.118, 11.752], [2.52, 8.545, 5.686], [4.175, 4.569, 10.051], [1.077, 5.396, 6.986], [4.622, 0.419, 9.787], [9.558, 6.74, 8.217], [8.636, 4.002, 7.1], [9.646, 0.88, 9.653], [3.311, 7.436, 11.339], [3.071, 0.876, 6.392], [10.462, 2.067, 8.859], [6.108, 9.881, 13.183], [2.488, 8.408, 12.378], [7.28, 6.74, 9.606], [0.544, 8.734, 14.075], [9.797, 5.678, 12.101], [10.222, 1.699, 12.069], [0.807, 8.47, 12.532], [6.818, 9.725, 11.756], [1.106, 8.886, 6.403], [6.04, 5.639, 11.662], [4.436, 5.568, 6.004], [0.708, 10.421, 5.943], [0.541, 3.049, 10.018], [4.964, 9.688, 6.003], [10.241, 6.297, 6.798], [1.336, 2.779, 5.9], [6.393, 9.271, 14.731], [4.58, 4.921, 11.579], [5.019, 9.201, 15.548], [3.744, 2.205, 12.209], [9.719, 0.383, 11.21], [3.414, 5.972, 12.062], [9.276, 5.386, 10.58], [2.011, 4.146, 6.532], [0.179, 9.606, 11.5], [1.316, 8.785, 8.029], [4.153, 4.334, 8.484], [4.274, 1.686, 10.73], [5.995, 3.208, 6.475], [0.04, 7.7, 6.02], [4.352, 5.691, 7.625], [0.308, 6.966, 12.08], [5.915, 2.61, 17.184], [7.597, 3.036, 6.369], [9.241, 5.176, 6.131], [3.218, 10.055, 9.759], [0.692, 2.969, 11.626], [6.372, 7.048, 10.895], [9.753, 3.099, 7.841], [7.258, 8.173, 11.648], [5.626, 4.54, 5.61], [3.855, 8.33, 7.924], [4.02, 8.399, 6.295], [4.667, 7.1, 5.558], [5.421, 1.825, 5.871], [1.115, 1.322, 8.051], [5.908, 10.212, 10.502], [2.792, 3.655, 7.885], [5.012, 0.698, 8.221], [2.661, 8.774, 8.947], [3.067, 4.83, 5.49], [6.412, 5.371, 16.207], [8.626, 5.834, 9.186], [2.08, 1.497, 16.973], [5.729, 0.367, 20.854], [2.226, 2.008, 24.508], [8.377, 4.087, 15.334], [2.277, 1.34, 18.954], [3.644, 2.834, 19.125], [7.476, 8.406, 24.081], [2.225, 5.82, 22.986], [0.476, 8.407, 24.084], [0.476, 3.155, 24.084], [7.476, 6.933, 22.693], [9.301, 0.282, 20.848], [0.475, 9.657, 22.499], [2.191, 0.285, 20.789], [0.477, 1.684, 22.694], [5.727, 7.261, 24.508], [0.476, 4.407, 22.501], [4.08, 9.511, 20.416], [9.224, 9.7, 24.455], [4.105, 0.228, 18.784], [9.2, 8.262, 20.616], [5.648, 8.403, 20.048], [9.225, 2.008, 24.507], [0.368, 5.492, 18.753], [3.977, 8.406, 24.085], [7.475, 1.683, 22.693], [5.759, 1.672, 19.076], [5.725, 5.819, 22.986], [0.295, 8.035, 18.661], [9.402, 2.533, 17.378], [5.778, 5.581, 20.865], [7.494, 10.302, 15.308], [2.226, 7.259, 24.51], [9.185, 5.646, 20.821], [5.725, 0.57, 22.983], [9.226, 7.259, 24.509], [7.503, 0.404, 18.902], [2.465, 8.296, 19.981], [3.974, 4.405, 22.502], [0.434, 9.385, 20.281], [7.475, 9.656, 22.498], [2.033, 6.727, 18.692], [3.974, 9.656, 22.5], [2.196, 5.303, 20.801], [2.223, 9.701, 24.458], [2.225, 0.57, 22.984], [0.476, 6.934, 22.694], [9.226, 0.571, 22.982], [5.726, 2.01, 24.508], [5.725, 4.451, 24.46], [2.21, 2.712, 11.992], [7.017, 7.729, 14.732], [7.476, 3.155, 24.084], [3.976, 1.683, 22.695], [7.772, 5.299, 18.634], [3.975, 6.932, 22.697], [7.474, 4.406, 22.5], [2.223, 4.45, 24.461], [7.431, 4.289, 20.427], [9.226, 5.82, 22.985], [7.541, 3.848, 17.137], [9.203, 3.123, 20.741], [7.546, 2.817, 19.015], [9.283, 1.681, 19.311], [4.124, 4.493, 20.331], [9.225, 4.449, 24.457], [0.337, 0.226, 18.763], [9.156, 6.867, 19.06], [5.726, 9.701, 24.457], [0.35, 4.343, 20.42], [7.447, 9.386, 20.233], [3.976, 3.155, 24.085], [2.404, 7.048, 16.849], [4.615, 3.599, 12.483], [5.689, 3.111, 20.505], [1.313, 3.801, 15.722], [10.456, 1.219, 15.106], [3.821, 5.62, 18.703], [7.847, 6.044, 15.089], [7.832, 8.239, 18.496], [0.791, 6.117, 15.058], [0.499, 2.347, 16.322], [5.517, 7.476, 17.47], [3.803, 3.875, 16.483], [8.163, 1.884, 14.046], [9.488, 9.396, 16.44], [8.781, 5.868, 13.318], [9.037, 6.647, 16.267], [2.781, 10.168, 14.938], [0.832, 2.674, 19.46]]}, "structure_after_r2SCAN": {"cell_angstrom": [10.5, 10.5, 30.0], "elements": "O O O O O Si O Si O O O O Si O Si O Si O Si O O O O Si O Si Si Si O Si O O O Si O Si Si O Si Si O O Si O O Si O Si O O O O O O O Si Si O O O O Si O O O O O O Si O O Si O O O O Hf O Hf Hf Hf Hf O O O O O O O Hf O O O O O O Hf O Hf Hf O O O O O O Hf O O O O Hf O Hf O O O Hf O Hf O O O O Hf O O O O O Hf Hf Hf O O Hf Hf O O Hf O Hf Hf Hf O O O O O O Ti O Ba Ti Ba Ba Ba Ba O O Ba O", "tags": "111010001010100110011111111010010001111111010010001100111010000001000010112111222221212221211121221211112122112121212222221122122212111112112112111111111111111111", "positions_angstrom": [[3.958, 1.248, 13.392], [2.446, 7.534, 9.971], [4.879, 7.732, 10.808], [7.817, 4.798, 8.256], [0.248, 4.327, 12.343], [1.522, 1.25, 6.506], [5.402, 3.393, 7.999], [4.64, 0.647, 6.637], [8.235, 0.13, 11.719], [2.52, 8.545, 5.686], [4.178, 4.598, 10.046], [1.077, 5.396, 6.986], [4.619, 0.432, 9.782], [9.558, 6.74, 8.217], [8.636, 4.002, 7.1], [9.637, 0.885, 9.628], [3.345, 7.451, 11.315], [3.071, 0.876, 6.392], [10.462, 2.067, 8.859], [6.16, 9.9, 13.165], [2.555, 8.472, 12.32], [7.291, 6.734, 9.599], [0.611, 8.703, 14.012], [9.906, 5.707, 12.021], [10.246, 1.701, 12.029], [0.872, 8.483, 12.468], [6.844, 9.749, 11.734], [1.106, 8.886, 6.403], [6.061, 5.652, 11.659], [4.436, 5.568, 6.004], [0.708, 10.421, 5.943], [0.574, 3.042, 10.0], [4.964, 9.688, 6.003], [10.241, 6.297, 6.798], [1.336, 2.779, 5.9], [6.539, 9.303, 14.689], [4.596, 4.941, 11.572], [5.201, 9.241, 15.557], [3.776, 2.204, 12.181], [9.744, 0.385, 11.178], [3.446, 6.004, 12.069], [9.323, 5.372, 10.54], [2.011, 4.146, 6.532], [0.212, 9.613, 11.45], [1.316, 8.785, 8.029], [4.153, 4.334, 8.484], [4.276, 1.731, 10.676], [5.995, 3.208, 6.475], [0.04, 7.7, 6.02], [4.352, 5.691, 7.625], [0.441, 6.973, 11.966], [6.205, 2.639, 16.957], [7.597, 3.036, 6.369], [9.241, 5.176, 6.131], [3.218, 10.06, 9.754], [0.73, 2.963, 11.607], [6.392, 7.063, 10.888], [9.753, 3.099, 7.841], [7.283, 8.2, 11.604], [5.626, 4.54, 5.61], [3.855, 8.33, 7.924], [4.02, 8.399, 6.295], [4.667, 7.1, 5.558], [5.421, 1.825, 5.871], [1.115, 1.322, 8.051], [5.909, 10.242, 10.503], [2.792, 3.655, 7.885], [5.012, 0.698, 8.221], [2.661, 8.774, 8.947], [3.067, 4.83, 5.49], [6.606, 5.361, 16.041], [8.626, 5.834, 9.186], [2.36, 1.55, 16.758], [6.013, 0.449, 20.629], [2.514, 2.075, 24.281], [8.616, 4.168, 15.146], [2.565, 1.416, 18.737], [3.92, 2.909, 18.897], [7.763, 8.473, 23.854], [2.512, 5.886, 22.758], [0.763, 8.474, 23.856], [0.763, 3.222, 23.856], [7.764, 7.0, 22.466], [9.586, 0.356, 20.62], [0.762, 9.724, 22.271], [2.475, 0.366, 20.567], [0.764, 1.751, 22.466], [6.014, 7.328, 24.28], [0.764, 4.474, 22.273], [4.359, 9.591, 20.199], [9.511, 9.767, 24.227], [4.382, 0.306, 18.566], [9.487, 8.334, 20.41], [5.927, 8.482, 19.878], [9.512, 2.075, 24.28], [0.645, 5.553, 18.505], [4.264, 8.473, 23.857], [7.762, 1.75, 22.466], [6.04, 1.723, 18.862], [6.012, 5.886, 22.758], [0.566, 8.102, 18.452], [9.667, 2.586, 17.139], [6.055, 5.645, 20.626], [7.68, 10.313, 15.208], [2.513, 7.326, 24.282], [9.475, 5.716, 20.595], [6.012, 0.637, 22.755], [9.513, 7.326, 24.281], [7.793, 0.469, 18.684], [2.751, 8.379, 19.748], [4.261, 4.472, 22.275], [0.716, 9.457, 20.063], [7.762, 9.724, 22.27], [2.298, 6.804, 18.473], [4.261, 9.723, 22.272], [2.473, 5.385, 20.568], [2.51, 9.768, 24.23], [2.512, 0.638, 22.756], [0.763, 7.001, 22.467], [9.513, 0.638, 22.755], [6.013, 2.077, 24.28], [6.012, 4.518, 24.232], [2.234, 2.685, 11.994], [7.135, 7.763, 14.64], [7.763, 3.222, 23.856], [4.263, 1.75, 22.467], [8.039, 5.366, 18.433], [4.262, 6.999, 22.47], [7.761, 4.473, 22.273], [2.51, 4.517, 24.233], [7.704, 4.351, 20.213], [9.513, 5.887, 22.757], [7.805, 3.897, 16.955], [9.493, 3.196, 20.508], [7.826, 2.873, 18.81], [9.569, 1.75, 19.092], [4.402, 4.564, 20.102], [9.512, 4.516, 24.229], [0.62, 0.292, 18.537], [9.426, 6.935, 18.852], [6.013, 9.768, 24.229], [0.632, 4.415, 20.19], [7.732, 9.46, 20.028], [4.263, 3.222, 23.857], [2.636, 7.143, 16.628], [4.612, 3.619, 12.47], [5.964, 3.179, 20.272], [1.577, 3.782, 15.428], [10.704, 1.188, 14.924], [4.074, 5.67, 18.462], [8.014, 6.102, 14.964], [8.096, 8.307, 18.314], [0.947, 6.106, 14.98], [0.77, 2.355, 16.096], [5.794, 7.465, 17.372], [4.076, 3.885, 16.244], [8.314, 1.9, 14.018], [9.721, 9.446, 16.29], [8.885, 5.988, 13.2], [9.205, 6.696, 16.152], [2.946, 10.081, 14.912], [1.12, 2.754, 19.224]]}, "run_times": ["melt and quench of 2 cells with the learned potential PET-MAD, 64 runs (162 atoms): 2,388 to 5,431 s each on 4 vCPUs (AMD EPYC, Intel Xeon).", "r²SCAN relaxation, 127 runs (162 atoms): 102 to 823 s each on 16 vCPUs (AMD EPYC, Intel Xeon).", "HSE06 single point, 4 runs (162 atoms): 502 to 1,070 s each on 16 vCPUs (AMD EPYC, Intel Xeon)."]}